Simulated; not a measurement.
{"step": "Si–O + HF → Si–F + H–O", "site": "one of the stack's own Si–O bonds", "place": "0.6 Å into the Si₀.₅Ge₀.₅ from interface 1, strained Si₀.₅Ge₀.₅(001) under SiO₂", "stack": "SiO₂ on strained Si₀.₅Ge₀.₅(001)", "series": ["the reactions of one bond (at Si104–O144, one of the stack's own Si–O bonds) in a stack of SiO₂ on strained Si₀.₅Ge₀.₅(001), by the reagent", "the step X–Y + HF → X–F + H–Y (X and Y are the bond's own atoms), at the bonds of one interface in a stack of SiO₂ on strained Si₀.₅Ge₀.₅(001), at interface 1, strained Si₀.₅Ge₀.₅(001) under SiO₂"], "model": "The clean cell has 208 atoms and is 10.9 × 10.9 Å in the plane. It repeats 18 Å of Si₀.₅Ge₀.₅ and 12 Å of amorphous SiO₂, with no vacuum. In the plane the Si₀.₅Ge₀.₅ has r²SCAN's lattice constant of Si (a = 5.444 Å). The alloy is ordered, but its atoms that bond to the film's anions are all Si, and so are those that bear H. Its band edges are those of a 16-atom cell, which in r²SCAN lay within 0.06 eV (about 10% of the gap) of the mean of six random 64-atom ones. The film is one small, fully bonded network of about 2.2 g/cm³, which stands in for the glass. The channel's atoms with one, two and three bonds to O number 2, 5 and 2 at interface 1, and 2, 5 and 0 at interface 2. The cell has the bonds of a model of SiO₂ on Si(001). That is one of 48 networks that were annealed by switching bonds under a model of springs, with six H atoms on chosen sorts of site. The learned potential PET-MAD relaxed the lowest, and r²SCAN chose among eight for a low energy, a clean gap, a small field in the channel and a usual density. The cell was aged until 47 anneals and pushes with PET-MAD proposed nothing that r²SCAN put 0.01 eV lower. r²SCAN then relaxed its atoms and its period. A real interface has many local structures, and this is only one. The disorder of so small a cell leaves a built-in field of about 0.5 V/nm in the film, in HSE06, which shifts its levels with depth.", "method": "Plane-wave PAW DFT in our DFT code, with waves that fade out about a cutoff of 510 eV and end at 561, the one k-point (¼, ¼, ¼) and 0.01 eV of Gaussian smearing. A model of springs sketched routes for this step, with its possible partners and the sides from which they meet. PET-MAD and another learned potential followed those, and proposed 2 routes. The meta-GGA r²SCAN took a single point at each one's top, and relaxed the ends of each, with all atoms free in a fixed lattice. It ran a climbing-image nudged elastic band of five inner images on 1 of them. The screened hybrid HSE06 then relaxed that route's ends and band again. The values in the double range-separated hybrid HISS are single points on HSE06's structures. The values in r²SCAN+rVV10 and the GGA RPBE are single points on r²SCAN's structures. The periodic images of each stage's fitted dipole are removed by this study's own model of layered dielectrics. Every functional's start, top and end were solved with a search for lower electronic states. This is one step at one site of one model, and another mechanism can be lower. The energies have no vibrations, tunnelling or temperature.", "known_errors": "Against 10 measured activation energies of H₂'s reaction with dangling bonds and of the H's loss, with zero-point terms, HSE06 was 0.35 eV off on average (16% of their size). That missed our marks, but beat predicting no change between like cases. The others' mean misses were: HISS 0.36 eV (17%), r²SCAN 0.39 eV (18%). At the Si and Ge of a channel, its barriers counted from H₂ in the gas were on average 0.33 eV too low (21%), and its energies to free an H atom 0.48 eV too high (18%). Some of the measured barriers count from H₂ dissolved in the oxide, which could move that first error by 0.1 eV (6%) either way. Those are all in Si, SiGe, SiC or SiO₂, and no other material's, passivant's or step's energy was checked. In 162 cases drawn at random, a wider search from another seed found a top over 0.1 eV lower in r²SCAN for 11, by up to 1.05 eV (65% of its barrier). In 124 cases, VASP's r²SCAN barrier on the same structures differed by 0.01 eV on average (0.9%).", "conventions": "The reaction energy is the end's less the start's. Each is this route's own local minimum, with the reactants or the products side by side, and their lowest form can lie well under it. Atoms keep their numbers in the clean stack, but for added ones and the site's own H, which follow those, and z runs across the layers. Each near atom is given in one periodic image, so a bond may cross the cell's edge. An IAO charge is an atom's charge in our DFT code's intrinsic atomic orbitals.", "bonds_in_HSE06": {"broken": ["Si104–O144", "F209–H210"], "formed": ["Si104–F209", "O144–H210"]}, "barrier_eV": {"HSE06": 1.0, "HISS": 1.06, "r²SCAN": 1.02, "r²SCAN+rVV10": 1.03, "RPBE": 0.93}, "reverse_barrier_eV": {"HSE06": 0.47, "HISS": 0.53, "r²SCAN": 0.42, "r²SCAN+rVV10": 0.41, "RPBE": 0.32}, "reaction_energy_eV": {"HSE06": 0.52, "HISS": 0.53, "r²SCAN": 0.6, "r²SCAN+rVV10": 0.61, "RPBE": 0.61}, "eV over the neutral site alone and HF in the gas": {"start": {"HSE06": 0.24, "HISS": 0.21, "r²SCAN": -0.02, "r²SCAN+rVV10": -0.2, "RPBE": 0.58}, "top": {"HSE06": 1.24, "HISS": 1.27, "r²SCAN": 1.0, "r²SCAN+rVV10": 0.82, "RPBE": 1.51}, "end": {"HSE06": 0.76, "HISS": 0.73, "r²SCAN": 0.58, "r²SCAN+rVV10": 0.41, "RPBE": 1.18}}, "agreement_of_the_functionals": {"spread_of_the_barrier": "0.13 eV, or 13% of HSE06's barrier", "all_give_the_reaction_energy_one_sign": true}, "paths": {"HSE06": {"distance_along_it_angstrom": [0.0, 0.53, 1.16, 1.72, 2.36, 3.12, 3.75], "uncorrected_energy_eV": [0.0, 0.05, 0.44, 1.0, 0.7, 0.56, 0.52], "lengths_angstrom": {"Si104–O144": [1.69, 1.7, 1.74, 1.84, 1.99, 2.22, 2.33], "Si104–F209": [3.15, 2.97, 2.54, 2.1, 1.73, 1.67, 1.65], "O144–H210": [1.85, 1.64, 1.44, 1.07, 0.98, 0.97, 0.96], "F209–H210": [0.94, 0.95, 0.98, 1.31, 1.74, 1.8, 1.85]}}, "r²SCAN": {"distance_along_it_angstrom": [0.0, 0.6, 1.19, 1.77, 2.4, 3.1, 3.72], "uncorrected_energy_eV": [0.0, 0.06, 0.45, 1.02, 0.75, 0.63, 0.6], "lengths_angstrom": {"Si104–O144": [1.69, 1.71, 1.75, 1.85, 2.0, 2.18, 2.31], "Si104–F209": [3.17, 2.97, 2.56, 2.11, 1.73, 1.68, 1.66], "O144–H210": [1.88, 1.63, 1.44, 1.07, 0.98, 0.97, 0.97], "F209–H210": [0.94, 0.96, 0.99, 1.34, 1.76, 1.82, 1.87]}}}, "hydrogen's_vibrations_in_r²SCAN": {"moving_atoms_with_all_others_held": ["H210"], "harmonic_modes_per_cm": {"start": [571, 702, 3516], "top": [846, 1027, 2197], "end": [373, 1040, 3597]}, "note": "The top's unstable mode needs atoms that are held here, so it isn't among these, and the top's zero-point term keeps a mode too many.", "zero_point_energy_to_add_eV": {"barrier": {"H": -0.045, "D": -0.032}, "reverse_barrier": {"H": -0.058, "D": -0.041}, "reaction_energy": {"H": 0.014, "D": 0.01}}}, "rates": {"about": "Estimates as (kT/h) exp(−barrier/kT), with any zero-point term above, and with no entropy or tunnelling. They are for atoms that already lie as at that end, so the supply of a reactant isn't in them. A barrier under 0.15 eV has none, nor has a path with no top between its ends, or an end that is held or that lies over a dip. The isotope ratio is from the harmonic partition functions of the modes above. An error of 0.1 eV is a factor of 18 at 125 °C, and of 6 at 400 °C.", "forward at 125 °C": {"log10_per_second": {"HSE06": 0.8, "HISS": 0.1, "r²SCAN": 0.6, "r²SCAN+rVV10": 0.5, "RPBE": 1.7}, "spread_in_decades": 1.6, "rate_over_that_with_D_for_every_moving_H": 1.6}, "forward at 400 °C": {"log10_per_second": {"HSE06": 6.0, "HISS": 5.5, "r²SCAN": 5.8, "r²SCAN+rVV10": 5.8, "RPBE": 6.5}, "spread_in_decades": 1.0, "rate_over_that_with_D_for_every_moving_H": 1.4}, "reverse at 125 °C": {"log10_per_second": {"HSE06": 7.7, "HISS": 6.9, "r²SCAN": 8.3, "r²SCAN+rVV10": 8.5, "RPBE": 9.6}, "spread_in_decades": 2.7, "rate_over_that_with_D_for_every_moving_H": 1.8}, "reverse at 400 °C": {"log10_per_second": {"HSE06": 10.1, "HISS": 9.6, "r²SCAN": 10.4, "r²SCAN+rVV10": 10.5, "RPBE": 11.2}, "spread_in_decades": 1.6, "rate_over_that_with_D_for_every_moving_H": 1.4}}, "electrons_in_HSE06": {"gap of Si₀.₅Ge₀.₅, eV": 0.74, "start": {"iao_charges": {"F209": -0.48, "H210": 0.46, "Si104": 0.99, "O144": -0.88}}, "top": {"iao_charges": {"F209": -0.59, "H210": 0.42, "Si104": 1.02, "O144": -0.78}}, "end": {"iao_charges": {"F209": -0.54, "H210": 0.41, "Si104": 1.04, "O144": -0.82}}}, "ends_in_HSE06": {"start": [{"atom": "F209", "bonds_angstrom": {"H210": 0.939}}, {"atom": "H210", "bonds_angstrom": {"F209": 0.939}}, {"atom": "Si104", "bonds_angstrom": {"O196": 1.631, "O144": 1.689, "Si96": 2.295, "Si89": 2.312}, "bond_angles_degrees": [107.2, 107.8, 108.0, 108.4, 111.9, 113.3]}, {"atom": "O144", "bonds_angstrom": {"Si101": 1.678, "Si104": 1.689}, "bond_angles_degrees": [137.4]}], "end": [{"atom": "F209", "bonds_angstrom": {"Si104": 1.652}}, {"atom": "H210", "bonds_angstrom": {"O144": 0.965}}, {"atom": "Si104", "bonds_angstrom": {"F209": 1.652, "O196": 1.66, "Si96": 2.308, "Si89": 2.353}, "bond_angles_degrees": [90.1, 101.8, 102.7, 106.2, 114.4, 135.8]}, {"atom": "O144", "bonds_angstrom": {"H210": 0.965, "Si101": 1.66}, "bond_angles_degrees": [111.1]}]}, "near_atoms_in_HSE06_angstrom": {"start": {"H210": [-0.08, -0.65, 0.68], "O144": [0.28, 0.42, -0.79], "F209": [0.0, -1.38, 1.26], "Si104": [1.36, -0.68, -1.49], "Si101": [-0.79, 1.61, -1.31], "O174": [-2.39, -0.42, 0.96], "O171": [-1.24, 2.48, -0.01], "O196": [2.12, -1.47, -0.29], "O173": [1.23, 1.69, 2.25], "O169": [-1.06, 0.51, 3.02], "Si105": [-2.85, -1.8, 0.15], "Si96": [0.11, -2.19, -2.68], "Si122": [0.47, 0.8, 3.39], "Si135": [-2.51, 0.06, 2.5], "O197": [3.09, 1.72, 0.3], "Ge103": [-1.22, -3.19, -0.96], "Ge93": [-2.51, 0.47, -2.56], "O179": [1.29, -0.57, 3.55], "Si138": [2.82, 1.76, 1.89], "Si131": [2.54, -2.72, 0.66], "Si89": [2.8, 0.37, -2.97], "O204": [2.85, -2.16, 2.14], "O191": [1.46, -3.94, 0.67], "Si94": [0.25, 3.12, -2.78], "Si134": [2.82, -0.91, 3.15], "O192": [3.49, 0.42, 2.51], "Si125": [-0.11, -4.35, 0.9], "O107": [3.82, 1.37, -2.18], "O201": [-0.35, -4.1, 2.5]}, "top, those over 0.1 Å from the start": {"H210": [0.0, 0.0, 0.0], "O144": [0.31, 0.62, -0.82], "F209": [0.28, -1.21, 0.41], "Si104": [1.37, -0.79, -1.33], "Si101": [-0.84, 1.76, -1.4], "O174": [-2.31, -0.48, 0.97], "O196": [2.5, -1.59, -0.46], "O179": [1.26, -0.65, 3.43], "Si131": [2.65, -2.79, 0.64], "Si89": [2.73, 0.32, -2.89]}, "end, those over 0.1 Å from the start": {"H210": [0.28, 0.86, -0.05], "O144": [0.26, 0.93, -1.01], "F209": [1.06, -0.79, 0.3], "Si104": [1.58, -0.98, -1.25], "Si101": [-0.98, 1.91, -1.5], "O174": [-2.17, -0.55, 1.01], "O171": [-1.43, 2.6, -0.1], "O196": [2.63, -2.17, -0.76], "O169": [-1.08, 0.47, 3.13], "Si122": [0.48, 0.7, 3.37], "O179": [1.24, -0.73, 3.32], "Si131": [2.75, -3.04, 0.61], "Si89": [2.76, 0.34, -2.81], "O204": [2.96, -2.19, 1.97], "O191": [1.51, -4.08, 0.77], "Si94": [0.21, 3.29, -2.91], "Si134": [2.82, -0.98, 3.02]}}, "run_times": ["r²SCAN relaxation in our DFT code (208 atoms): 57 s on 16 vCPUs (AMD EPYC).", "r²SCAN single point with a search for lower states in our DFT code, 4 runs (208 to 210 atoms): 113 to 192 s each on 16 vCPUs (AMD EPYC, Intel Xeon).", "sketches of the reaction's routes from a model of springs: 4 s on 2 vCPUs (AMD EPYC).", "searches for saddles and their ends with a learned potential, and not DFT (210 atoms): 16 s on one shared H100.", "r²SCAN single point in our DFT code, 2 runs (210 atoms): 66 to 113 s each on 16 vCPUs (AMD EPYC 9755, Intel Xeon).", "r²SCAN relaxation of a reaction's end in our DFT code, 4 runs (210 atoms): 103 to 276 s each on 16 vCPUs (AMD EPYC, AMD EPYC 9755, Intel Xeon).", "search of the reaction's routes with the learned potential PET-MAD (210 atoms): 470 s on 16 vCPUs (AMD EPYC).", "r²SCAN elastic band in our DFT code (210 atoms): 1,395 s on 16 vCPUs (Intel Xeon).", "HSE06 relaxation in our DFT code (208 atoms): 292 s on 16 vCPUs (AMD EPYC).", "HSE06 single point with a search for lower states in our DFT code (208 atoms): 31 s on one H200.", "HSE06 relaxation of a reaction's end in our DFT code, 2 runs (210 atoms): 377 to 659 s each on 16 vCPUs (Intel Xeon, Intel Xeon 6975P-C).", "HSE06 elastic band in our DFT code (210 atoms): 3,317 s on 32 vCPUs (Intel Xeon).", "HSE06 single point with a search for lower states in our DFT code, 3 runs (210 atoms): 585 to 722 s each on 32 vCPUs (AMD EPYC, Intel Xeon).", "HISS single point with a search for lower states in our DFT code, 3 runs (210 atoms): 597 to 1,117 s each on 32 vCPUs (AMD EPYC, Intel Xeon).", "HISS single point with a search for lower states in our DFT code (208 atoms): 64 s on one H100.", "RPBE single point with a search for lower states in our DFT code, 4 runs (208 to 210 atoms): 84 to 187 s each on 16 vCPUs (AMD EPYC, Intel Xeon).", "r²SCAN+rVV10 single point with a search for lower states in our DFT code, 4 runs (208 to 210 atoms): 103 to 169 s each on 16 vCPUs (AMD EPYC, Intel Xeon).", "r²SCAN displacements of hydrogen in our DFT code, 3 runs (210 atoms): 215 to 692 s each on 16 vCPUs (AMD EPYC, Intel Xeon)."]}